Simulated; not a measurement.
{"formula": "Cs2Li3GaO4", "space_group": "Ibam", "property": "surface energy and band edges", "of": {"face": "(0 1 0)", "termination": "Li, with Cs at 1.13 Å beneath it as cut"}, "method": {"name": "r²SCAN on a slab, with HSE06 for the band edges that are marked so", "program": "dft", "known_error": "In our tests on ten faces, ionisation energies were on average 0.4 eV off in HSE06 and 0.8 in r²SCAN, and up to 1.1 and 1.7 too low (MgO), and seven faces' affinities 0.3 and 0.4 eV off on average, and up to 0.9 and 1.2; the surface energy is untested."}, "notes": ["The cut parts a slightly buckled plane of atoms, and a face that ends in the whole plane can have very different values.", "The cut breaks 13.4 Cs–O (3.29 Å) and 13.4 Li–O (2.03 Å) bonds per nm², for the two new faces together.", "The slab is bare and stoichiometric. A learned potential (PET-OMat) chose its cut and starting positions, from which r²SCAN relaxed it, with its middle held. A reconstruction may have been missed.", "The remaining notes are on the crystal's structure and ground state.", "The gap in r²SCAN is typically 20 to 30% too narrow, by our tests."], "structure": {"cell": {"a": 5.021, "b": 9.987, "c": 11.854}, "sites": [["Cs", "8j", 0.2394, 0.1276, 0], ["Li", "4a", 0, 0, 0.25], ["Li", "8g", 0, 0.2404, 0.25], ["Ga", "4b", 0.5, 0, 0.25], ["O", "16k", 0.2329, 0.3822, 0.1765]], "relaxed_in": "r²SCAN", "starting_structure": "a calculated one from the Materials Project", "slab": {"atoms": 100, "thickness_A": 25.0, "surface_cell": {"a": 5.02, "b": 11.85, "gamma": 90.0}}}, "values": {"surface_energy_J_per_m2": 0.66, "ionisation_energy_eV": 2.87, "electron_affinity_eV": -1.76, "ionisation_energy_hse06_eV": 3.52, "electron_affinity_hse06_eV": -1.99, "tensile_surface_stress_averaged_over_directions_N_per_m": 0.4, "outer_atoms_move_out_from_slab_middle_A": {"Li": -0.41}}, "ground_state": {"method": "r²SCAN", "program": "dft", "energy_above_hull_meV_per_atom": 0, "magnetic_order": "none"}, "notes_on_the_results": {"notes": ["The slab's lowest empty level lies 2.2 eV below the crystal's conduction band. It isn't counted as a state of the face, since it is bound by under 0.7 eV, if at all, and so probably spreads into the vacuum."]}, "run_times": {"this_property": ["The learned potential PET-OMat, first guess at the structure, which DFT may not use (20 atoms): 8 s on 4 vCPUs (Intel Xeon).", "The learned potential PET-OMat, screening and relaxations of candidate slabs, 4 runs: from 2.2 min (at most 128 atoms, 1 face) to 8.3 min (at most 128 atoms, 14 faces) on 16 vCPUs, summing to 17 min.", "r²SCAN relaxation in a fixed cell (40 atoms, 8 k-points, cell with vacuum, 4 steps): 40 s on 4 vCPUs (AMD EPYC 9R45).", "r²SCAN relaxation in a fixed cell (60 atoms, 8 k-points, cell with vacuum, 6 steps): 24 s on 16 vCPUs (AMD EPYC).", "r²SCAN single point, 4 runs: from 13 s (20 atoms, 40 k-points) to 51 s (20 atoms, 60 k-points) on 4 vCPUs, summing to 2.2 min.", "r²SCAN relaxation in a fixed cell, 4 runs (8 k-points, cell with vacuum): from 24 s (60 atoms, 2 steps) to 41 s (60 atoms, 3 steps) on 16 vCPUs (AMD EPYC), summing to 2.1 min.", "r²SCAN single point, 6 runs (cell with vacuum): from 8 s (40 atoms, 6 k-points) to 32 s (100 atoms, 8 k-points) on 16 vCPUs (AMD EPYC), summing to 1.9 min.", "r²SCAN single point, 2 runs: 12 s (20 atoms, 48 k-points) and 19 s (40 atoms, 6 k-points, cell with vacuum) on 4 vCPUs (AMD EPYC).", "r²SCAN single point with band energies, 3 runs (cell with vacuum): from 34 s (60 atoms, 12 k-points, bands at 18 k-points) to 79 s (100 atoms, 8 k-points, bands at 18 k-points) on 16 vCPUs (AMD EPYC), summing to 2.6 min.", "r²SCAN single point with band energies, 2 runs (20 atoms, bands at 1 k-point): 6 s (24 k-points) and 7 s (32 k-points) on 4 vCPUs (AMD EPYC).", "HSE06 single point with band energies (20 atoms, 24 k-points, bands at 1 k-point): 17 s on 16 vCPUs (AMD EPYC).", "HSE06 single point, 3 runs (6 k-points, cell with vacuum): from 33 s (40 atoms) to 72 s (60 atoms) on 16 vCPUs (AMD EPYC), summing to 2.5 min.", "Together these used 7.3 vCPU-hours.", "These runs were for 3 cuts of its faces together."]}}